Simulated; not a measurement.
{"formula": "CsLiGa2I8", "space_group": "R-3", "property": "electric field gradients and quadrupole couplings", "method": {"name": "r²SCAN+rVV10", "program": "dft", "known_error": "In our tests on 74 crystals, 83 quadrupole couplings of various elements lay typically 10% from the measured ones, and within 25% four times in five, though small ones can be far off."}, "notes": ["The gradients are for atoms at rest. Vzz is the tensor's principal value of largest size. A coupling is the size of eQVzz/h, for the isotope's tabulated quadrupole moment Q (Stone, IAEA, INDC(NDS)-0833, 2021). A site's number counts its element's sites in the structure's order.", "Spin–orbit coupling is left out, which can move the gradients at and beside I. In our tests it moved some heavy elements' by next to nothing, and Bi's in Bi₂Se₃ by over half.", "The remaining notes are on the crystal's structure and ground state.", "The gap of a halide in r²SCAN+rVV10 is typically 25 to 35% too narrow, by our tests.", "With spin–orbit coupling a gap in r²SCAN+rVV10 is usually too narrow, so it needn't be nearer the real one than the gap without."], "structure": {"cell": {"a": 7.231, "c": 30.879}, "sites": [["Cs", "3a", 0, 0, 0], ["Li", "3b", 0, 0, 0.5], ["Ga", "6c", 0, 0, 0.2488], ["I", "6c", 0, 0, 0.3315], ["I", "18f", -0.0088, 0.332, 0.4432]], "relaxed_in": "r²SCAN+rVV10", "starting_structure": "a calculated one from the Alexandria database"}, "values": {"sites": {"Cs": {"Vzz_1e21_V_per_m2": 0.44, "asymmetry": 0.0, "isotope": "133Cs", "quadrupole_coupling_size_MHz": 0.036, "highest_NQR_line_MHz": 0.008}, "Li": {"Vzz_1e21_V_per_m2": -0.007, "asymmetry": 0.0, "isotope": "7Li", "quadrupole_coupling_size_MHz": 0.0064, "highest_NQR_line_MHz": 0.0032}, "Ga": {"Vzz_1e21_V_per_m2": -0.67, "asymmetry": 0.0, "isotope": "69Ga", "quadrupole_coupling_size_MHz": 2.76, "highest_NQR_line_MHz": 1.38}, "I1": {"Vzz_1e21_V_per_m2": 58.7, "asymmetry": 0.0, "Vzz_axis": "along c (towards a neighbouring Ga)", "isotope": "127I", "quadrupole_coupling_size_MHz": 976, "highest_NQR_line_MHz": 293}, "I2": {"Vzz_1e21_V_per_m2": 57.0, "asymmetry": 0.27, "Vzz_axis": "towards a neighbouring Ga", "isotope": "127I", "quadrupole_coupling_size_MHz": 948, "highest_NQR_line_MHz": 280}}}, "ground_state": {"method": "r²SCAN+rVV10", "program": "dft", "energy_above_hull_meV_per_atom": 2, "magnetic_order": "none"}, "notes_on_the_results": {"notes": ["By Löwdin's projections, I1's p orbital along the axis of Vzz holds 1.46 electrons, and the two across it 1.87 each on average; I2's p orbital along the axis of Vzz holds 1.48 electrons, and the two across it 1.89 each on average. These counts move charge from anions to cations, so they compare only between sites with like neighbours, and to about 0.03 electron. In our tests such counts followed large changes of a gradient, but not always those of about 10%."]}, "run_times": {"this_property": ["r²SCAN+rVV10 single point with electric field gradients (12 atoms, 81 k-points): 55 s on 4 vCPUs (Intel Xeon).", "r²SCAN+rVV10 single point (12 atoms, 81 k-points): 51 s on 4 vCPUs (Intel Xeon).", "Together these used 7.1 vCPU-minutes."]}}